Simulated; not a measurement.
{"step": "CH3NH* → CH3N* + H*", "face": "Mo₃Si(110)", "about": "Part of a network of reactions for the thermal atomic layer deposition of Mo3Si on itself. The slab was cut from the crystal at rev-vdW-DF2's lattice (a = 4.891 Å), and is 6.7 Å thick, with its lowest 44% of atoms held and Si outermost. In rev-vdW-DF2 it had the lowest surface energy of 15 endings of 5 low-index faces that aren't polar, each in its smallest cell, at chemical potentials midway between those of the film's equilibria with its two neighbouring solids. In rev-vdW-DF2's tests of this slab with Cl, CO and an adatom, a finer k-mesh than the energies' moved an energy of adsorption by up to 0.008 eV (0.5%), a wider cell (where the site was the same) by 0.005 eV (0.3%), and more held layers by 0.05 eV (3.1%), where the percentages are of those energies' mean size.", "method": "Plane-wave PAW DFT in our DFT code. rev-vdW-DF2 made the structures and vibrations, from starts that learned potentials proposed, and r²SCAN+rVV10, optB88-vdW and RPBE are single points on those structures. optB88-vdW is close kin to rev-vdW-DF2, so their agreement shows little, and RPBE has no dispersion, so it binds large fragments too weakly. A star marks what is adsorbed. Each fragment is alone in its cell on a clean face, where a film that grows is crowded and rough. Energies are electronic, with no zero-point energy unless they say so. The slab is Mo48Si24, with its lowest 32 atoms held, in a cell of 1.35 nm² by 22.5 Å, with a dipole correction. Its k-mesh is 2×2 shifted for structures and 3×3 shifted for energies, which are extrapolated from a Gaussian smearing of 0.2 eV. Each energy had a search for lower electronic states. rev-vdW-DF2's also tested for a magnet, and the other methods have spin only where it found one. Wavenumbers are with the slab held still, so by the reduced mass the stretch of a bond to one of its atoms is too low, by up to about half where that atom is much the lighter. Reactants and products are each at their lowest found, and apart, from runs that aren't among those timed here. Atoms count as bonded within 1.22 times the sum of their covalent radii plus 0.1 Å, and hollows of different stacking aren't told apart.", "search": "The learned potential PET-MAD began 18 scans and 40 guesses with the bonds half made, and refined the lowest, which it also tried at 24 other places. Another learned potential climbed from 32 copies of the lowest tops. DFT tried 3 of the lowest paths, and a lower one may exist. Moves between sites and conformers are taken to be faster than the step. One calculator jumped between all these structures, which is the likely cause of any warning on its trajectory's energy.", "known_errors": ["Against 15 barriers of small molecules on Ru, Rh, Ir and NiAl, derived from measurements (three are those of functionals that match molecular beams, one of them RPBE), the mean absolute error was 0.41 eV (46% of the mean size) in rev-vdW-DF2, 0.50 (55%) in r²SCAN+rVV10, 0.35 (39%) in optB88-vdW and 0.16 (18%) in RPBE. On average rev-vdW-DF2 put the 7 from the gas 0.56 eV (77%) too low, the 5 splittings on the surface 0.29 eV (31%) too low and the 3 recombinations 0.28 eV (22%) too high. In rev-vdW-DF2, 29 differences between them of over 0.2 eV (0.87 on average) were 58% off, and 86% had the right sign. So rev-vdW-DF2 missed our pass mark (0.2 eV and 25%, with differences under 50% off and 85% right in sign). RPBE met it. Trends between faces are barely tested. No measured case had a halogen, a precursor or a large ligand, or was on Mo or a silicide.", "A random 162 steps were searched again on PET-MAD alone, about three times as hard and from another seed. In rev-vdW-DF2 its top was over 0.1 eV lower (about 14% of a typical barrier) in 24, and that much higher in 11. Only 10 of the lower ones were converged saddles that lead to the products, and those were at most 0.5 eV lower.", "As a test of the program alone, VASP made r²SCAN+rVV10 single points on the same structures for 1099 steps of smaller fragments without spin. Its barriers differed from our DFT code's by a mean 0.004 eV (0.6% of their mean size), and by at most 0.03."], "outcome": "The top is a saddle that was converged on DFT's forces, with a negative curvature along its mode. DFT relaxations from its two sides gave the structures before and after it. Those could stop at 0.05 eV/Å, so either may be a shelf and no true minimum.", "top_above_the_reactants_eV": {"rev-vdW-DF2": 1.37, "r²SCAN+rVV10": 1.46, "optB88-vdW": 1.41, "RPBE": 1.46, "range": "0.09 eV, 6% of their mean size (0.09 eV without RPBE)"}, "reaction_energy_eV": {"rev-vdW-DF2": 0.31, "r²SCAN+rVV10": 0.39, "optB88-vdW": 0.34, "RPBE": 0.48, "range": "0.17 eV, 45% of their mean size (0.08 eV without RPBE)", "signs": "agree"}, "rates": {"about": "By transition-state theory, at kT/h over the highest in free energy of the top and the two sides, with no tunnelling, diffusion or count of equivalent paths. Where two fragments meet, a constant is per site, and is to be multiplied by both coverages. The adsorbate's atoms vibrate harmonically on a rigid slab, with imaginary modes and those under 50 cm⁻¹ raised to that, which understates the entropy of what is loosely bound.", "°C": [200, 300, 400], "forward": {"rev-vdW-DF2_zero_point_change_to_the_top_eV": -0.21, "rev-vdW-DF2_prefactor_over_the_top_at_300_°C_per_s": "1.1e+13", "log10_rate_constant_per_s": {"rev-vdW-DF2": [0.5, 2.8, 4.4], "r²SCAN+rVV10": [-0.4, 2.0, 3.7], "optB88-vdW": [0.1, 2.5, 4.1], "RPBE": [-0.4, 2.0, 3.7], "range": [0.9, 0.8, 0.7], "range_without_RPBE": [0.9, 0.8, 0.7]}}, "backward": {"rev-vdW-DF2_zero_point_change_to_the_top_eV": -0.07, "rev-vdW-DF2_prefactor_over_the_top_at_300_°C_per_s": "1.9e+13", "log10_rate_constant_per_s": {"rev-vdW-DF2": [2.6, 4.5, 5.9], "r²SCAN+rVV10": [2.6, 4.5, 5.9], "optB88-vdW": [2.6, 4.5, 5.9], "RPBE": [3.5, 5.3, 6.5], "range": [0.9, 0.8, 0.6], "range_without_RPBE": [0.0, 0.0, 0.0]}}}, "in_rev-vdW-DF2": {"apart": {"CH3NH*": "N to 1 Mo and 1 Si", "CH3N*": "N to 2 Mo and 1 Si", "H*": "H to 3 Mo"}, "along_the_path": {"before": {"eV_against_the_top_on_the_structures_mesh": -1.31, "parting_N5–H6_Å": 1.03, "bonded": "N to 1 Mo and 1 Si"}, "top": {"eV_against_the_top_on_the_structures_mesh": 0.0, "parting_N5–H6_Å": 1.37, "bonded": "N to 2 Mo and 1 Si; H to 1 Mo and 1 Si"}, "after": {"eV_against_the_top_on_the_structures_mesh": -0.95, "parting_N5–H6_Å": 2.46, "bonded": "N to 2 Mo and 1 Si; H to 1 Mo and 1 Si"}}, "at_the_top": {"bonds_to_the_slab_Å": {"N5–Si(s)": [1.81], "N5–Mo(s)": [2.21, 2.52], "H6–Si(s)": [1.89], "H6–Mo(s)": [1.94]}, "own_bonds_Å": {"C1–H2": 1.1, "C1–H3": 1.1, "C1–H4": 1.1, "C1–N5": 1.47}, "bader_charge_e": -1.05, "bader_charges_e": {"C1": 0.32, "H2": 0.02, "H3": 0.02, "H4": 0.03, "N5": -1.44, "H6": -0.0}, "work_function_eV": {"clean": 4.7, "with_it": 4.36}, "d_band_centre_of_the_bonded_atoms_when_clean_eV": -0.28, "largest_move_of_a_slab_atom_Å": 0.12, "wavenumbers_cm-1": "1250i 95 154 196 269 350 468 671 1021 1080 1102 1361 1388 1429 1437 2920 2989 2999", "structure_Å": "C1 0.00 0.00 2.50; H2 0.22 -1.00 2.90; H3 -0.89 0.40 3.02; H4 0.86 0.66 2.70; N5 -0.22 -0.08 1.05; H6 -0.75 -1.34 0.92; Mo(s) -2.00 -0.95 -0.52; Mo(s) 1.14 -0.63 -0.60; Si(s) -0.54 1.36 -0.01; Si(s) -0.43 -2.97 0.02"}}, "run_times": ["a search for a fragment's poses with the learned potential PET-MAD (78 atoms): 229 s on 16 vCPUs (AMD EPYC).", "a search for a step's saddles with the learned potential PET-MAD (78 atoms): 868 s on 16 vCPUs (AMD EPYC).", "rev-vdW-DF2 search for a saddle and its ends in our DFT code, with the learned potential PET-MAD choosing the steps (78 atoms): 753 s on 16 vCPUs (AMD EPYC).", "rev-vdW-DF2 relaxation of a slab in our DFT code (72 atoms): 31 s on 16 vCPUs (AMD EPYC).", "rev-vdW-DF2 single point on a slab in our DFT code, with a search for lower electronic states, 3 runs (72 to 78 atoms): 19 to 700 s each on 16 vCPUs (AMD EPYC, Intel Xeon).", "r²SCAN+rVV10 single point on a slab in our DFT code, with a search for lower electronic states, 2 runs (72 to 78 atoms): 95 to 385 s each on 16 vCPUs (AMD EPYC, Intel Xeon).", "optB88-vdW single point on a slab in our DFT code, with a search for lower electronic states, 2 runs (72 to 78 atoms): 30 to 70 s each on 16 vCPUs (AMD EPYC, Intel Xeon).", "RPBE single point on a slab in our DFT code, with a search for lower electronic states, 2 runs (72 to 78 atoms): 39 to 83 s each on 16 vCPUs (AMD EPYC).", "searches for saddles and their ends with a learned potential, and not DFT (78 atoms): 14 s on one shared H100.", "rev-vdW-DF2 force constants of an adsorbate by finite differences in our DFT code (78 atoms): 491 s on 16 vCPUs (AMD EPYC)."]}